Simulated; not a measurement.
{"formula": "Ru2HfSn", "space_group": "Fm-3m", "property": "relaxed structure and ground state", "method": {"name": "PBE+D3", "program": "dft", "in_general": "The crystal is relaxed with density functional theory in a plane-wave PAW code, using PBE+D3, with spin. That is PBE, a GGA functional, with the D3(BJ) correction for dispersion forces. DFT starts from a learned potential's guess (PET-MAD or PET-OMat) where that lies near the starting structure, and from the starting structure too where the guess goes far. A few collinear magnetic orders are tried wherever a moment survives, and the relaxation keeps the starting symmetry unless such an order lowers it. All this is at 0 K, for perfectly ordered crystals, without zero-point energy, spin–orbit coupling or a Hubbard U."}, "structure": {"cell": {"a": 6.388}, "sites": [["Ru", "8c", 0.25, 0.25, 0.25], ["Hf", "4a", 0, 0, 0], ["Sn", "4b", 0.5, 0.5, 0.5]], "relaxed_in": "PBE+D3", "starting_structure": "a calculated one from the Materials Project", "before_relaxation": {"space_group": "Fm-3m", "cell": {"a": 6.402}, "sites": [["Ru", "8c", 0.25, 0.25, 0.25], ["Hf", "4a", 0, 0, 0], ["Sn", "4b", 0.5, 0.5, 0.5]]}}, "values": {"volume_Å3_per_atom": 16.29, "density_g_per_cm3": 12.72, "formation_energy_eV_per_atom": -0.643, "band_gap_eV": 0.0, "magnetic_order": "none"}, "notes_on_the_results": {"notes": ["Relaxed Ru₂HfSn: space group Fm-3m, 4 atoms in the primitive cell, 16.29 Å³ per atom, 12.72 g/cm³", "Neighbours: Ru has 4 Hf at 2.77 Å, 4 Sn at 2.77 Å and 6 Ru at 3.19 Å. Hf has 8 Ru at 2.77 Å and 6 Sn at 3.19 Å. Sn has 8 Ru at 2.77 Å and 6 Hf at 3.19 Å.", "Formation energy: −0.643 eV per atom, from hcp Ru (space group P6_3/mmc), hcp Hf (space group P6_3/mmc) and white Sn (space group I4_1/amd; PBE+D3 puts this form 49 meV per atom lower than grey Sn).", "Magnetism: no moments. No lower state came from starting with parallel spins.", "Band gap (PBE+D3): none, as the valence and conduction bands overlap, by at least 0.24 eV. The density of states at the Fermi level, averaged over about 0.1 eV, is 0.06 per eV per atom."]}, "run_times": {"this_calculation": ["The learned potential PET-MAD, first guess at the structure, which DFT may not use (4 atoms): 13 s on 4 vCPUs (AMD EPYC).", "PBE+D3 single point, 4 runs (4 atoms): from 3 s (8×8×8 k-mesh, light settings) to 5 s (8×8×8 k-mesh, spin-polarised, light settings) on 4 vCPUs (AMD EPYC), summing to 16 s.", "PBE+D3 relaxation, 2 runs (4 atoms): 5 s (8×8×8 k-mesh, 2 steps) and 18 s (15×15×15 k-mesh, 4 steps) on 4 vCPUs.", "PBE+D3 single point with band energies, 3 runs (4 atoms, 9×9×9 k-mesh): from 4 s (bands at 11 k-points) to 13 s (bands at 376 k-points) on 4 vCPUs, summing to 26 s.", "s-dftd3, D3 dispersion energies at several volumes (4 atoms): 1 s on 4 vCPUs (AMD EPYC).", "Together these used 5.3 vCPU-minutes."]}}